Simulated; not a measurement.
{"formula": "Mg(AsF6)2", "space_group": "P-1", "property": "electronic permittivity and Born charges", "method": {"name": "HSE06 perturbation theory, with the ions held, on the structure from r²SCAN+rVV10", "program": "dft", "known_error": "In our tests of HSE06 on 19 crystals without moments, the electronic permittivity was typically 2% from the measured one, and at worst 35% too low."}, "notes": ["The indices and the reflectance, at normal incidence, hold well below the gap and above the vibrations, and the polarisability is by Clausius and Mossotti's relation. A single permittivity is a mean over directions, and the single index and the reflectance follow from the mean electronic permittivity. The principal indices are listed lowest first, and the birefringence is their spread.", "Tensors have x along a and y in the plane of a and b, and a Born tensor is that of the atom at its site's listed position, with a row for each direction of the field. An element's sites are numbered in the structure's order.", "The structure's stability wasn't tested in HSE06.", "The remaining notes are on the crystal's structure and ground state.", "The gap of a halide in r²SCAN+rVV10 is typically 25 to 35% too narrow, by our tests."], "values": {"electronic_permittivity": 2.02, "refractive_index": 1.42, "principal_refractive_indices": [1.419, 1.419, 1.421], "birefringence": 0.002, "reflectance_below_the_gap": 0.03, "electronic_polarisability_Å3_per_formula_unit": 10.6, "electronic_permittivity_tensor": [[2.02, 0, 0], [0, 2.02, 0], [0, 0, 2.01]], "born_charges_e": [{"site": "Mg", "mean": 2.25, "tensor": [[2.22, -0.07, -0.23], [0.06, 2.39, -0.05], [0.2, -0.04, 2.14]]}, {"site": "As", "mean": 4.0, "tensor": [[4.03, 0.02, 0.05], [-0.02, 3.93, 0.03], [-0.09, 0.03, 4.05]]}, {"site": "F1", "mean": -0.73, "tensor": [[-0.68, 0.08, -0.18], [0.08, -0.61, 0.11], [-0.19, 0.12, -0.89]]}, {"site": "F2", "mean": -0.97, "tensor": [[-0.72, 0.15, 0.14], [0.11, -1.25, -0.46], [0.1, -0.45, -0.94]]}, {"site": "F3", "mean": -0.97, "tensor": [[-1.22, -0.38, 0.36], [-0.37, -0.86, 0.23], [0.3, 0.21, -0.84]]}, {"site": "F4", "mean": -0.75, "tensor": [[-0.9, -0.21, 0.02], [-0.2, -0.74, 0], [0.05, 0.03, -0.6]]}, {"site": "F5", "mean": -0.97, "tensor": [[-0.97, 0.23, -0.33], [0.23, -0.81, 0.26], [-0.36, 0.28, -1.13]]}, {"site": "F6", "mean": -0.74, "tensor": [[-0.66, 0.14, 0.06], [0.15, -0.86, -0.15], [0.09, -0.19, -0.71]]}]}, "structure": {"cell": {"a": 4.818, "b": 5.165, "c": 8.346, "alpha": 74.37, "beta": 89.49, "gamma": 62.41}, "sites": [["Mg", "1a", 0, 0, 0], ["As", "2i", 0.2638, 0.5054, 0.7395], ["F", "2i", 0.0197, 0.2743, 0.427], ["F", "2i", 0.0168, 0.7229, 0.8689], ["F", "2i", 0.0825, 0.2668, 0.8056], ["F", "2i", 0.4407, 0.7292, 0.7091], ["F", "2i", 0.4651, 0.7361, 0.0679], ["F", "2i", 0.4865, 0.7393, 0.3595]], "relaxed_in": "r²SCAN+rVV10", "starting_structure": "a guess, made by putting other elements into another crystal's structure, and relaxing or resizing it with learned potentials"}, "ground_state": {"method": "r²SCAN+rVV10", "program": "dft", "energy_above_hull_meV_per_atom": 0, "magnetic_order": "none"}, "notes_on_the_results": {"notes": ["Light that passes straight through the layers has indices of 1.419 and 1.420, which differ by 0.001."]}, "run_times": {"this_property": ["HSE06 single point (15 atoms, 18 k-points): 9 s on 16 vCPUs (AMD EPYC).", "HSE06 DFPT permittivity and Born charges with their ground state (15 atoms, 18 k-points, further k-points of its own for the field's response): 33 s on 16 vCPUs (AMD EPYC).", "Together these used 11 vCPU-minutes."]}}